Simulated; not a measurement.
{"material": "amorphous La₀.₇Nb₀.₃O₁.₈ on GaN", "family": "amorphous insulators on GaN and silicon carbide", "design": {"channel": "GaN", "host": "La", "guest": "Nb", "share": 0.3, "nitrogen": 0}, "what": "one periodic stack of amorphous La₀.₇Nb₀.₃O₁.₈ and GaN(0001), with two interfaces", "formula": "Ga120La25Nb11H18N120O74", "method": "Quenched from the melt with the learned potential PET-MAD, and partly relaxed in r²SCAN with the channel's inner planes held. The barriers use this stack's line-up, HSE06 edges for the channel, and dielectric-dependent PBE0 edges for the vibrating glass. The channel is two mirrored halves, whose backs are capped with hydrogen and face each other across a gap.", "check_against_measurements": {"summary": "Barriers for holes were compared with 18 photoemission values from three groups, mostly of simple oxides on GaN. A change of insulator within one group's values was 0.63 eV off, against 1.03 eV for predicting no change, but among the metal oxides alone it was hardly better than predicting no change. Barriers for electrons failed the same check (1.6 eV off, no better than no change), and oxynitrides, the interface's own dipole and the other properties are unchecked.", "properties": {"barrier for holes": {"bar": "missed, with an error in a change of 0.63 eV, where 0.5 was allowed and predicting no change gives 1.03", "least_change_taken_as_resolved": "0.65 eV"}}, "failed": {"barrier for electrons": "an error in a change of 1.63 eV, against a bar of 0.50 and 1.60 for predicting no change"}}, "known_limit": "Against 12 measured cases on GaN and SiC, ten of this method's conduction edges were within about 0.8 eV, as often high as low. MgO's was about 3 eV too low, and that of an oxide of Al and Ti 1.5 eV too high. So a change in the barrier for electrons between insulators was no better than predicting none.", "caveats": ["By our own rule, a cell is partly crystallised if its cations' strongest Bragg peak is over half a perfect crystal's. Glassy ones have 0.15 to 0.4 of it, and some lie between.", "The hybrid's gaps of these glasses can miss those of real films by about 2 eV either way. Silica's is 9.9 eV against a measured 8.9 (Afanas'ev and Stesmans, 2000), and MgO's barriers on GaN are 2.3 eV for holes and 0.1 for electrons, against a measured 1.2 and 2.8 (Supardan and colleagues, 2019)."], "against_photoemission": "This very pair wasn't compared. In the check's La₂O₃ on GaN, the barrier for holes is 0.97 eV below one group's measured value. This design may miss by another amount.", "quench_ps": 13.8, "partly_crystallised": false, "strongest_bragg_peak_of_the_cations": 0.279, "barriers_ev": {"electrons": 1.754, "holes": 0.473}, "r2scan_gap_at_one_k_point_ev": 2.312, "largest_force_left_ev_angstrom": 0.422, "structure_from_learned_potential": {"lattice_angstrom": [[9.567, 5.524, 0.0], [-9.567, 5.524, 0.0], [0.0, 0.0, 47.278]], "sites_fractional": [["Ga", 0.0001, 0.503, 0.5955], ["Ga", 0.1669, 0.8288, 0.5951], ["Ga", 0.0006, 0.9967, 0.5951], ["Ga", 0.1666, 0.3328, 0.586], ["Ga", 0.3323, 0.6671, 0.5937], ["Ga", 0.3335, 0.1669, 0.5946], ["Ga", 0.5027, 0.499, 0.5928], ["Ga", 0.6676, 0.8284, 0.5922], ["Ga", 0.5022, 0.0041, 0.5874], ["Ga", 0.6737, 0.3483, 0.5955], ["Ga", 0.838, 0.6704, 0.5916], ["Ga", 0.8346, 0.1573, 0.5951], ["N", 0.1675, 0.6639, 0.5801], ["N", 0.3329, 0.9999, 0.5804], ["N", 0.1669, 0.1655, 0.58], ["N", 0.3351, 0.5016, 0.5797], ["N", 0.4998, 0.8342, 0.5802], ["N", 0.501, 0.3315, 0.5805], ["N", 0.6666, 0.6627, 0.5786], ["N", 0.834, 0.9948, 0.5795], ["N", 0.6718, 0.1736, 0.5823], ["N", 0.8382, 0.503, 0.5792], ["N", 0.0069, 0.8364, 0.5795], ["N", 0.9975, 0.3318, 0.5811], ["Ga", 0.1661, 0.6663, 0.5389], ["Ga", 0.3313, 0.9994, 0.5382], ["Ga", 0.1663, 0.1642, 0.5379], ["Ga", 0.3353, 0.5018, 0.5376], ["Ga", 0.5, 0.8323, 0.5378], ["Ga", 0.5005, 0.3329, 0.5389], ["Ga", 0.6672, 0.666, 0.5378], ["Ga", 0.8341, 0.9994, 0.5386], ["Ga", 0.6692, 0.1698, 0.5387], ["Ga", 0.8341, 0.5005, 0.5384], ["Ga", 0.0011, 0.8339, 0.5386], ["Ga", 0.9978, 0.3337, 0.5383], ["N", 0.0, 0.5, 0.525], ["N", 0.1667, 0.8333, 0.525], ["N", 0.0, 0.0, 0.525], ["N", 0.1667, 0.3333, 0.525], ["N", 0.3333, 0.6667, 0.525], ["N", 0.3333, 0.1667, 0.525], ["N", 0.5, 0.5, 0.525], ["N", 0.6667, 0.8333, 0.525], ["N", 0.5, 0.0, 0.525], ["N", 0.6667, 0.3333, 0.525], ["N", 0.8333, 0.6667, 0.525], ["N", 0.8333, 0.1667, 0.525], ["Ga", 0.0, 0.5, 0.4836], ["Ga", 0.1667, 0.8333, 0.4836], ["Ga", 0.0, 0.0, 0.4836], ["Ga", 0.1667, 0.3333, 0.4836], ["Ga", 0.3333, 0.6667, 0.4836], ["Ga", 0.3333, 0.1667, 0.4836], ["Ga", 0.5, 0.5, 0.4836], ["Ga", 0.6667, 0.8333, 0.4836], ["Ga", 0.5, 0.0, 0.4836], ["Ga", 0.6667, 0.3333, 0.4836], ["Ga", 0.8333, 0.6667, 0.4836], ["Ga", 0.8333, 0.1667, 0.4836], ["N", 0.1667, 0.6667, 0.4701], ["N", 0.3333, 1.0, 0.4701], ["N", 0.1667, 0.1667, 0.4701], ["N", 0.3333, 0.5, 0.4701], ["N", 0.5, 0.8333, 0.4701], ["N", 0.5, 0.3333, 0.4701], ["N", 0.6667, 0.6667, 0.4701], ["N", 0.8333, 1.0, 0.4701], ["N", 0.6667, 0.1667, 0.4701], ["N", 0.8333, 0.5, 0.4701], ["N", 0.0, 0.8333, 0.4701], ["N", 1.0, 0.3333, 0.4701], ["Ga", 0.1667, 0.6667, 0.4287], ["Ga", 0.3333, 1.0, 0.4287], ["Ga", 0.1667, 0.1667, 0.4287], ["Ga", 0.3333, 0.5, 0.4287], ["Ga", 0.5, 0.8333, 0.4287], ["Ga", 0.5, 0.3333, 0.4287], ["Ga", 0.6667, 0.6667, 0.4287], ["Ga", 0.8333, 1.0, 0.4287], ["Ga", 0.6667, 0.1667, 0.4287], ["Ga", 0.8333, 0.5, 0.4287], ["Ga", 0.0, 0.8333, 0.4287], ["Ga", 1.0, 0.3333, 0.4287], ["N", 0.0, 0.5, 0.4151], ["N", 0.1667, 0.8333, 0.4151], ["N", 0.0, 0.0, 0.4151], ["N", 0.1667, 0.3333, 0.4151], ["N", 0.3333, 0.6667, 0.4151], ["N", 0.3333, 0.1667, 0.4151], ["N", 0.5, 0.5, 0.4151], ["N", 0.6667, 0.8333, 0.4151], ["N", 0.5, 0.0, 0.4151], ["N", 0.6667, 0.3333, 0.4151], ["N", 0.8333, 0.6667, 0.4151], ["N", 0.8333, 0.1667, 0.4151], ["Ga", 0.0, 0.5, 0.3737], ["Ga", 0.1667, 0.8333, 0.3737], ["Ga", 0.0, 0.0, 0.3737], ["Ga", 0.1667, 0.3333, 0.3737], ["Ga", 0.3333, 0.6667, 0.3737], ["Ga", 0.3333, 0.1667, 0.3737], ["Ga", 0.5, 0.5, 0.3737], ["Ga", 0.6667, 0.8333, 0.3737], ["Ga", 0.5, 0.0, 0.3737], ["Ga", 0.6667, 0.3333, 0.3737], ["Ga", 0.8333, 0.6667, 0.3737], ["Ga", 0.8333, 0.1667, 0.3737], ["N", 0.1667, 0.6667, 0.3602], ["N", 0.3333, 1.0, 0.3602], ["N", 0.1667, 0.1667, 0.3602], ["N", 0.3333, 0.5, 0.3602], ["N", 0.5, 0.8333, 0.3602], ["N", 0.5, 0.3333, 0.3602], ["N", 0.6667, 0.6667, 0.3602], ["N", 0.8333, 1.0, 0.3602], ["N", 0.6667, 0.1667, 0.3602], ["N", 0.8333, 0.5, 0.3602], ["N", 0.0, 0.8333, 0.3602], ["N", 1.0, 0.3333, 0.3602], ["H", 0.3333, 1.0, 0.3386], ["H", 0.1667, 0.1667, 0.3386], ["H", 0.3333, 0.5, 0.3386], ["H", 0.5, 0.8333, 0.3386], ["H", 0.6667, 0.6667, 0.3386], ["H", 0.6667, 0.1667, 0.3386], ["H", 0.8333, 0.5, 0.3386], ["H", 0.0, 0.8333, 0.3386], ["H", 1.0, 0.3333, 0.3386], ["Ga", 0.9965, 0.4973, 0.9991], ["Ga", 0.1681, 0.8318, 0.0012], ["Ga", 0.9974, 0.9984, 0.0008], ["Ga", 0.1626, 0.3343, 0.9988], ["Ga", 0.3309, 0.6617, 0.0009], ["Ga", 0.3315, 0.1631, 0.0027], ["Ga", 0.4993, 0.498, 0.9987], ["Ga", 0.6628, 0.8273, 0.9993], ["Ga", 0.5025, 0.9993, 0.0024], ["Ga", 0.6673, 0.3312, 0.0019], ["Ga", 0.8356, 0.6703, 0.002], ["Ga", 0.8368, 0.1678, 0.9993], ["N", 0.1642, 0.6627, 0.0129], ["N", 0.3337, 0.9974, 0.0145], ["N", 0.1651, 0.1677, 0.0128], ["N", 0.3321, 0.495, 0.0133], ["N", 0.4979, 0.8298, 0.0136], ["N", 0.4995, 0.3324, 0.0135], ["N", 0.6646, 0.6638, 0.0136], ["N", 0.8288, 0.9963, 0.0127], ["N", 0.6709, 0.167, 0.0143], ["N", 0.8325, 0.5, 0.0134], ["N", 0.0035, 0.8355, 0.0148], ["N", 0.9995, 0.334, 0.0138], ["Ga", 0.1661, 0.6657, 0.0548], ["Ga", 0.3332, 0.9993, 0.0557], ["Ga", 0.166, 0.1673, 0.0548], ["Ga", 0.3332, 0.4987, 0.0547], ["Ga", 0.5, 0.8325, 0.0551], ["Ga", 0.5004, 0.3342, 0.0552], ["Ga", 0.666, 0.6663, 0.0549], ["Ga", 0.8323, 0.9995, 0.0546], ["Ga", 0.6681, 0.167, 0.0554], ["Ga", 0.8339, 0.5001, 0.0551], ["Ga", 0.0007, 0.8339, 0.0556], ["Ga", 0.0001, 0.3335, 0.0548], ["N", 0.0, 0.5, 0.0685], ["N", 0.1667, 0.8333, 0.0685], ["N", 0.0, 0.0, 0.0685], ["N", 0.1667, 0.3333, 0.0685], ["N", 0.3333, 0.6667, 0.0685], ["N", 0.3333, 0.1667, 0.0685], ["N", 0.5, 0.5, 0.0685], ["N", 0.6667, 0.8333, 0.0685], ["N", 0.5, 0.0, 0.0685], ["N", 0.6667, 0.3333, 0.0685], ["N", 0.8333, 0.6667, 0.0685], ["N", 0.8333, 0.1667, 0.0685], ["Ga", 0.0, 0.5, 0.1099], ["Ga", 0.1667, 0.8333, 0.1099], ["Ga", 0.0, 0.0, 0.1099], ["Ga", 0.1667, 0.3333, 0.1099], ["Ga", 0.3333, 0.6667, 0.1099], ["Ga", 0.3333, 0.1667, 0.1099], ["Ga", 0.5, 0.5, 0.1099], ["Ga", 0.6667, 0.8333, 0.1099], ["Ga", 0.5, 0.0, 0.1099], ["Ga", 0.6667, 0.3333, 0.1099], ["Ga", 0.8333, 0.6667, 0.1099], ["Ga", 0.8333, 0.1667, 0.1099], ["N", 0.1667, 0.6667, 0.1234], ["N", 0.3333, 1.0, 0.1234], ["N", 0.1667, 0.1667, 0.1234], ["N", 0.3333, 0.5, 0.1234], ["N", 0.5, 0.8333, 0.1234], ["N", 0.5, 0.3333, 0.1234], ["N", 0.6667, 0.6667, 0.1234], ["N", 0.8333, 1.0, 0.1234], ["N", 0.6667, 0.1667, 0.1234], ["N", 0.8333, 0.5, 0.1234], ["N", 0.0, 0.8333, 0.1234], ["N", 1.0, 0.3333, 0.1234], ["Ga", 0.1667, 0.6667, 0.1648], ["Ga", 0.3333, 1.0, 0.1648], ["Ga", 0.1667, 0.1667, 0.1648], ["Ga", 0.3333, 0.5, 0.1648], ["Ga", 0.5, 0.8333, 0.1648], ["Ga", 0.5, 0.3333, 0.1648], ["Ga", 0.6667, 0.6667, 0.1648], ["Ga", 0.8333, 1.0, 0.1648], ["Ga", 0.6667, 0.1667, 0.1648], ["Ga", 0.8333, 0.5, 0.1648], ["Ga", 0.0, 0.8333, 0.1648], ["Ga", 1.0, 0.3333, 0.1648], ["N", 0.0, 0.5, 0.1783], ["N", 0.1667, 0.8333, 0.1783], ["N", 0.0, 0.0, 0.1783], ["N", 0.1667, 0.3333, 0.1783], ["N", 0.3333, 0.6667, 0.1783], ["N", 0.3333, 0.1667, 0.1783], ["N", 0.5, 0.5, 0.1783], ["N", 0.6667, 0.8333, 0.1783], ["N", 0.5, 0.0, 0.1783], ["N", 0.6667, 0.3333, 0.1783], ["N", 0.8333, 0.6667, 0.1783], ["N", 0.8333, 0.1667, 0.1783], ["Ga", 0.0, 0.5, 0.2197], ["Ga", 0.1667, 0.8333, 0.2197], ["Ga", 0.0, 0.0, 0.2197], ["Ga", 0.1667, 0.3333, 0.2197], ["Ga", 0.3333, 0.6667, 0.2197], ["Ga", 0.3333, 0.1667, 0.2197], ["Ga", 0.5, 0.5, 0.2197], ["Ga", 0.6667, 0.8333, 0.2197], ["Ga", 0.5, 0.0, 0.2197], ["Ga", 0.6667, 0.3333, 0.2197], ["Ga", 0.8333, 0.6667, 0.2197], ["Ga", 0.8333, 0.1667, 0.2197], ["N", 0.1667, 0.6667, 0.2333], ["N", 0.3333, 1.0, 0.2333], ["N", 0.1667, 0.1667, 0.2333], ["N", 0.3333, 0.5, 0.2333], ["N", 0.5, 0.8333, 0.2333], ["N", 0.5, 0.3333, 0.2333], ["N", 0.6667, 0.6667, 0.2333], ["N", 0.8333, 1.0, 0.2333], ["N", 0.6667, 0.1667, 0.2333], ["N", 0.8333, 0.5, 0.2333], ["N", 0.0, 0.8333, 0.2333], ["N", 1.0, 0.3333, 0.2333], ["H", 0.3333, 1.0, 0.2548], ["H", 0.1667, 0.1667, 0.2548], ["H", 0.3333, 0.5, 0.2548], ["H", 0.5, 0.8333, 0.2548], ["H", 0.6667, 0.6667, 0.2548], ["H", 0.6667, 0.1667, 0.2548], ["H", 0.8333, 0.5, 0.2548], ["H", 0.0, 0.8333, 0.2548], ["H", 1.0, 0.3333, 0.2548], ["O", 0.9424, 0.477, 0.7811], ["Nb", 0.109, 0.6482, 0.7848], ["Nb", 0.4979, 0.1667, 0.9435], ["Nb", 0.0337, 0.859, 0.9422], ["La", 0.8162, 0.9377, 0.6643], ["La", 0.603, 0.1213, 0.808], ["O", 0.4866, 0.1794, 0.7174], ["La", 0.8248, 0.2974, 0.6598], ["O", 0.1636, 0.8304, 0.9614], ["O", 0.5792, 0.6458, 0.8026], ["O", 0.8218, 0.7156, 0.8366], ["La", 0.1619, 0.6428, 0.6685], ["Nb", 0.4747, 0.6558, 0.9378], ["O", 0.489, 0.297, 0.9157], ["O", 0.3614, 0.5025, 0.9055], ["O", 0.8329, 0.1281, 0.6329], ["O", 0.6464, 0.9129, 0.8039], ["O", 0.0555, 0.3801, 0.8499], ["O", 0.994, 0.5022, 0.6342], ["O", 0.1414, 0.3346, 0.9592], ["La", 0.7241, 0.3967, 0.7462], ["O", 0.1164, 0.7362, 0.7507], ["O", 0.6602, 0.384, 0.7942], ["O", 0.6983, 0.4086, 0.6334], ["O", 0.71, 0.2766, 0.8517], ["O", 0.051, 0.7082, 0.8153], ["O", 0.2929, 0.8719, 0.6947], ["O", 0.4545, 0.3744, 0.7525], ["O", 0.7555, 0.6027, 0.7393], ["O", 0.3246, 0.164, 0.6331], ["La", 0.5644, 0.6565, 0.7241], ["O", 0.0353, 0.4201, 0.6886], ["O", 0.3399, 0.1502, 0.9627], ["La", 0.73, 0.5284, 0.9312], ["O", 0.8576, 0.6942, 0.9635], ["O", 0.008, 0.9944, 0.6335], ["La", 0.3069, 0.8513, 0.8875], ["O", 0.4213, 0.1745, 0.822], ["O", 0.8841, 0.9804, 0.8367], ["O", 0.7684, 0.8543, 0.7231], ["O", 0.1857, 0.8179, 0.6331], ["O", 0.831, 0.2653, 0.9112], ["O", 0.4682, 0.9612, 0.853], ["La", 0.1677, 0.9736, 0.6626], ["O", 0.2666, 0.6573, 0.8635], ["Nb", 0.4845, 0.6425, 0.6537], ["Nb", 0.1862, 0.4715, 0.8785], ["O", 0.1058, 0.5211, 0.9089], ["O", 0.8584, 0.1793, 0.9604], ["Nb", 0.8058, 0.5925, 0.6637], ["O", 0.486, 0.4927, 0.6319], ["O", 0.59, 0.7372, 0.8558], ["O", 0.2332, 0.0486, 0.7529], ["O", 0.3389, 0.6418, 0.962], ["O", 0.9727, 0.7074, 0.683], ["O", 0.3891, 0.5339, 0.6849], ["La", 0.4943, 0.1967, 0.869], ["O", 0.8387, 0.9987, 0.8953], ["O", 0.8401, 0.1951, 0.8109], ["La", 0.0506, 0.237, 0.7055], ["O", 0.7995, 0.1127, 0.6943], ["Nb", 0.987, 0.3478, 0.9346], ["La", 0.4948, 0.3106, 0.6631], ["O", 0.0153, 0.9956, 0.6946], ["La", 0.9518, 0.8215, 0.7317], ["La", 0.6953, 0.0027, 0.9282], ["Nb", 0.7566, 0.8159, 0.8129], ["La", 0.3662, 0.9111, 0.7467], ["La", 0.0597, 0.3092, 0.7951], ["O", 0.851, 0.6927, 0.63], ["O", 0.9885, 0.2016, 0.7508], ["La", 0.9495, 0.8883, 0.8742], ["O", 0.1916, 0.9615, 0.8594], ["O", 0.9964, 0.9868, 0.9617], ["La", 0.538, 0.9937, 0.6897], ["O", 0.9369, 0.731, 0.9115], ["O", 0.5879, 0.458, 0.8576], ["O", 0.3193, 0.8647, 0.7939], ["O", 0.0874, 0.2858, 0.9019], ["O", 0.4975, 0.065, 0.9107], ["O", 0.2109, 0.2247, 0.8032], ["O", 0.6096, 0.111, 0.7595], ["La", 0.8182, 0.5012, 0.8279], ["O", 0.5058, 0.5061, 0.9592], ["O", 0.1456, 0.0008, 0.9158], ["Nb", 0.5214, 0.5703, 0.8734], ["La", 0.2467, 0.2538, 0.9283], ["O", 0.6733, 0.6373, 0.676], ["La", 0.8543, 0.1644, 0.8611], ["Nb", 0.3506, 0.2086, 0.7325], ["O", 0.3385, 0.6515, 0.6335], ["La", 0.4473, 0.3915, 0.8058], ["O", 0.6252, 0.6368, 0.9086], ["O", 0.6415, 0.7929, 0.6299], ["O", 0.9691, 0.4695, 0.96], ["O", 0.4779, 0.7906, 0.9136], ["O", 0.5211, 0.0277, 0.9638], ["O", 0.2793, 0.2368, 0.6995], ["La", 0.7526, 0.0063, 0.7552], ["O", 0.8658, 0.8711, 0.7806], ["O", 0.7367, 0.4264, 0.6879], ["O", 0.2269, 0.5724, 0.7922], ["O", 0.563, 0.1452, 0.6585], ["La", 0.1961, 0.001, 0.8123], ["O", 0.5608, 0.8024, 0.6796], ["O", 0.6327, 0.8038, 0.9598], ["La", 0.4234, 0.7472, 0.822], ["O", 0.5124, 0.8251, 0.7402], ["O", 0.6538, 0.3196, 0.9616], ["O", 0.3446, 0.467, 0.8527]]}, "structure_after_r2scan": {"lattice_angstrom": [[9.567, 5.524, 0.0], [-9.567, 5.524, 0.0], [0.0, 0.0, 47.278]], "sites_fractional": [["Ga", 0.0025, 0.5059, 0.5955], ["Ga", 0.1679, 0.8327, 0.5963], ["Ga", 0.0006, 0.9974, 0.5959], ["Ga", 0.1679, 0.3338, 0.587], ["Ga", 0.3333, 0.6671, 0.5946], ["Ga", 0.3355, 0.1704, 0.5958], ["Ga", 0.5065, 0.5017, 0.5936], ["Ga", 0.6691, 0.8308, 0.5925], ["Ga", 0.5012, 0.003, 0.5878], ["Ga", 0.6707, 0.3439, 0.5948], ["Ga", 0.8381, 0.6683, 0.5921], ["Ga", 0.8349, 0.161, 0.5947], ["N", 0.1704, 0.6685, 0.5805], ["N", 0.3337, 0.0028, 0.5807], ["N", 0.1677, 0.1664, 0.5803], ["N", 0.3367, 0.5024, 0.5801], ["N", 0.5, 0.8341, 0.5801], ["N", 0.5004, 0.3336, 0.58], ["N", 0.6694, 0.6656, 0.5788], ["N", 0.8352, 0.9977, 0.5797], ["N", 0.6701, 0.1717, 0.5812], ["N", 0.8384, 0.5022, 0.5791], ["N", 0.0066, 0.8369, 0.5798], ["N", 0.9998, 0.3344, 0.5807], ["Ga", 0.1666, 0.6671, 0.5394], ["Ga", 0.3311, 0.9999, 0.5389], ["Ga", 0.1664, 0.1643, 0.5386], ["Ga", 0.3354, 0.5018, 0.5382], ["Ga", 0.5, 0.8322, 0.5383], ["Ga", 0.5001, 0.3331, 0.5391], ["Ga", 0.6675, 0.6662, 0.5383], ["Ga", 0.8344, 0.9996, 0.5389], ["Ga", 0.6687, 0.1695, 0.5388], ["Ga", 0.8343, 0.5007, 0.5386], ["Ga", 0.0013, 0.8342, 0.5392], ["Ga", 0.9984, 0.3341, 0.5387], ["N", 0.0, 0.5, 0.525], ["N", 0.1667, 0.8333, 0.525], ["N", 0.0, 0.0, 0.525], ["N", 0.1667, 0.3333, 0.525], ["N", 0.3333, 0.6667, 0.525], ["N", 0.3333, 0.1667, 0.525], ["N", 0.5, 0.5, 0.525], ["N", 0.6667, 0.8333, 0.525], ["N", 0.5, 0.0, 0.525], ["N", 0.6667, 0.3333, 0.525], ["N", 0.8333, 0.6667, 0.525], ["N", 0.8333, 0.1667, 0.525], ["Ga", 0.0, 0.5, 0.4836], ["Ga", 0.1667, 0.8333, 0.4836], ["Ga", 0.0, 0.0, 0.4836], ["Ga", 0.1667, 0.3333, 0.4836], ["Ga", 0.3333, 0.6667, 0.4836], ["Ga", 0.3333, 0.1667, 0.4836], ["Ga", 0.5, 0.5, 0.4836], ["Ga", 0.6667, 0.8333, 0.4836], ["Ga", 0.5, 0.0, 0.4836], ["Ga", 0.6667, 0.3333, 0.4836], ["Ga", 0.8333, 0.6667, 0.4836], ["Ga", 0.8333, 0.1667, 0.4836], ["N", 0.1667, 0.6667, 0.4701], ["N", 0.3333, 1.0, 0.4701], ["N", 0.1667, 0.1667, 0.4701], ["N", 0.3333, 0.5, 0.4701], ["N", 0.5, 0.8333, 0.4701], ["N", 0.5, 0.3333, 0.4701], ["N", 0.6667, 0.6667, 0.4701], ["N", 0.8333, 1.0, 0.4701], ["N", 0.6667, 0.1667, 0.4701], ["N", 0.8333, 0.5, 0.4701], ["N", 0.0, 0.8333, 0.4701], ["N", 1.0, 0.3333, 0.4701], ["Ga", 0.1667, 0.6667, 0.4287], ["Ga", 0.3333, 1.0, 0.4287], ["Ga", 0.1667, 0.1667, 0.4287], ["Ga", 0.3333, 0.5, 0.4287], ["Ga", 0.5, 0.8333, 0.4287], ["Ga", 0.5, 0.3333, 0.4287], ["Ga", 0.6667, 0.6667, 0.4287], ["Ga", 0.8333, 1.0, 0.4287], ["Ga", 0.6667, 0.1667, 0.4287], ["Ga", 0.8333, 0.5, 0.4287], ["Ga", 0.0, 0.8333, 0.4287], ["Ga", 1.0, 0.3333, 0.4287], ["N", 0.0, 0.5, 0.4151], ["N", 0.1667, 0.8333, 0.4151], ["N", 0.0, 0.0, 0.4151], ["N", 0.1667, 0.3333, 0.4151], ["N", 0.3333, 0.6667, 0.4151], ["N", 0.3333, 0.1667, 0.4151], ["N", 0.5, 0.5, 0.4151], ["N", 0.6667, 0.8333, 0.4151], ["N", 0.5, 0.0, 0.4151], ["N", 0.6667, 0.3333, 0.4151], ["N", 0.8333, 0.6667, 0.4151], ["N", 0.8333, 0.1667, 0.4151], ["Ga", 0.0, 0.5, 0.3737], ["Ga", 0.1667, 0.8333, 0.3737], ["Ga", 0.0, 0.0, 0.3737], ["Ga", 0.1667, 0.3333, 0.3737], ["Ga", 0.3333, 0.6667, 0.3737], ["Ga", 0.3333, 0.1667, 0.3737], ["Ga", 0.5, 0.5, 0.3737], ["Ga", 0.6667, 0.8333, 0.3737], ["Ga", 0.5, 0.0, 0.3737], ["Ga", 0.6667, 0.3333, 0.3737], ["Ga", 0.8333, 0.6667, 0.3737], ["Ga", 0.8333, 0.1667, 0.3737], ["N", 0.1667, 0.6667, 0.3602], ["N", 0.3333, 1.0, 0.3602], ["N", 0.1667, 0.1667, 0.3602], ["N", 0.3333, 0.5, 0.3602], ["N", 0.5, 0.8333, 0.3602], ["N", 0.5, 0.3333, 0.3602], ["N", 0.6667, 0.6667, 0.3602], ["N", 0.8333, 1.0, 0.3602], ["N", 0.6667, 0.1667, 0.3602], ["N", 0.8333, 0.5, 0.3602], ["N", 0.0, 0.8333, 0.3602], ["N", 1.0, 0.3333, 0.3602], ["H", 0.3333, 1.0, 0.3386], ["H", 0.1667, 0.1667, 0.3386], ["H", 0.3333, 0.5, 0.3386], ["H", 0.5, 0.8333, 0.3386], ["H", 0.6667, 0.6667, 0.3386], ["H", 0.6667, 0.1667, 0.3386], ["H", 0.8333, 0.5, 0.3386], ["H", 0.0, 0.8333, 0.3386], ["H", 1.0, 0.3333, 0.3386], ["Ga", 0.995, 0.4975, 0.9987], ["Ga", 0.1663, 0.832, 0.0009], ["Ga", 0.9955, 0.9988, 0.0007], ["Ga", 0.1603, 0.3351, 0.9987], ["Ga", 0.3287, 0.6626, 0.0007], ["Ga", 0.3298, 0.1643, 0.0024], ["Ga", 0.4965, 0.4995, 0.9982], ["Ga", 0.6605, 0.8287, 0.9983], ["Ga", 0.5008, 0.0013, 0.0015], ["Ga", 0.6658, 0.3326, 0.001], ["Ga", 0.8334, 0.6706, 0.0018], ["Ga", 0.8351, 0.1685, 0.9985], ["N", 0.1622, 0.6632, 0.0131], ["N", 0.332, 0.9983, 0.0144], ["N", 0.1632, 0.1681, 0.013], ["N", 0.3302, 0.4963, 0.0134], ["N", 0.4964, 0.8316, 0.0133], ["N", 0.4982, 0.3338, 0.0134], ["N", 0.6625, 0.6656, 0.0133], ["N", 0.8268, 0.9969, 0.0125], ["N", 0.6696, 0.1686, 0.0139], ["N", 0.8309, 0.5006, 0.0134], ["N", 0.0018, 0.8358, 0.0148], ["N", 0.9969, 0.3338, 0.0138], ["Ga", 0.1657, 0.6656, 0.0546], ["Ga", 0.3331, 0.9994, 0.0554], ["Ga", 0.1658, 0.1675, 0.0547], ["Ga", 0.333, 0.4988, 0.0545], ["Ga", 0.4999, 0.8329, 0.0547], ["Ga", 0.5004, 0.3345, 0.0548], ["Ga", 0.6656, 0.6666, 0.0545], ["Ga", 0.8318, 0.9995, 0.0542], ["Ga", 0.668, 0.1673, 0.0549], ["Ga", 0.8336, 0.5, 0.0548], ["Ga", 0.0006, 0.834, 0.0554], ["Ga", 0.9997, 0.3334, 0.0546], ["N", 0.0, 0.5, 0.0685], ["N", 0.1667, 0.8333, 0.0685], ["N", 0.0, 0.0, 0.0685], ["N", 0.1667, 0.3333, 0.0685], ["N", 0.3333, 0.6667, 0.0685], ["N", 0.3333, 0.1667, 0.0685], ["N", 0.5, 0.5, 0.0685], ["N", 0.6667, 0.8333, 0.0685], ["N", 0.5, 0.0, 0.0685], ["N", 0.6667, 0.3333, 0.0685], ["N", 0.8333, 0.6667, 0.0685], ["N", 0.8333, 0.1667, 0.0685], ["Ga", 0.0, 0.5, 0.1099], ["Ga", 0.1667, 0.8333, 0.1099], ["Ga", 0.0, 0.0, 0.1099], ["Ga", 0.1667, 0.3333, 0.1099], ["Ga", 0.3333, 0.6667, 0.1099], ["Ga", 0.3333, 0.1667, 0.1099], ["Ga", 0.5, 0.5, 0.1099], ["Ga", 0.6667, 0.8333, 0.1099], ["Ga", 0.5, 0.0, 0.1099], ["Ga", 0.6667, 0.3333, 0.1099], ["Ga", 0.8333, 0.6667, 0.1099], ["Ga", 0.8333, 0.1667, 0.1099], ["N", 0.1667, 0.6667, 0.1234], ["N", 0.3333, 1.0, 0.1234], ["N", 0.1667, 0.1667, 0.1234], ["N", 0.3333, 0.5, 0.1234], ["N", 0.5, 0.8333, 0.1234], ["N", 0.5, 0.3333, 0.1234], ["N", 0.6667, 0.6667, 0.1234], ["N", 0.8333, 1.0, 0.1234], ["N", 0.6667, 0.1667, 0.1234], ["N", 0.8333, 0.5, 0.1234], ["N", 0.0, 0.8333, 0.1234], ["N", 1.0, 0.3333, 0.1234], ["Ga", 0.1667, 0.6667, 0.1648], ["Ga", 0.3333, 1.0, 0.1648], ["Ga", 0.1667, 0.1667, 0.1648], ["Ga", 0.3333, 0.5, 0.1648], ["Ga", 0.5, 0.8333, 0.1648], ["Ga", 0.5, 0.3333, 0.1648], ["Ga", 0.6667, 0.6667, 0.1648], ["Ga", 0.8333, 1.0, 0.1648], ["Ga", 0.6667, 0.1667, 0.1648], ["Ga", 0.8333, 0.5, 0.1648], ["Ga", 0.0, 0.8333, 0.1648], ["Ga", 1.0, 0.3333, 0.1648], ["N", 0.0, 0.5, 0.1783], ["N", 0.1667, 0.8333, 0.1783], ["N", 0.0, 0.0, 0.1783], ["N", 0.1667, 0.3333, 0.1783], ["N", 0.3333, 0.6667, 0.1783], ["N", 0.3333, 0.1667, 0.1783], ["N", 0.5, 0.5, 0.1783], ["N", 0.6667, 0.8333, 0.1783], ["N", 0.5, 0.0, 0.1783], ["N", 0.6667, 0.3333, 0.1783], ["N", 0.8333, 0.6667, 0.1783], ["N", 0.8333, 0.1667, 0.1783], ["Ga", 0.0, 0.5, 0.2197], ["Ga", 0.1667, 0.8333, 0.2197], ["Ga", 0.0, 0.0, 0.2197], ["Ga", 0.1667, 0.3333, 0.2197], ["Ga", 0.3333, 0.6667, 0.2197], ["Ga", 0.3333, 0.1667, 0.2197], ["Ga", 0.5, 0.5, 0.2197], ["Ga", 0.6667, 0.8333, 0.2197], ["Ga", 0.5, 0.0, 0.2197], ["Ga", 0.6667, 0.3333, 0.2197], ["Ga", 0.8333, 0.6667, 0.2197], ["Ga", 0.8333, 0.1667, 0.2197], ["N", 0.1667, 0.6667, 0.2333], ["N", 0.3333, 1.0, 0.2333], ["N", 0.1667, 0.1667, 0.2333], ["N", 0.3333, 0.5, 0.2333], ["N", 0.5, 0.8333, 0.2333], ["N", 0.5, 0.3333, 0.2333], ["N", 0.6667, 0.6667, 0.2333], ["N", 0.8333, 1.0, 0.2333], ["N", 0.6667, 0.1667, 0.2333], ["N", 0.8333, 0.5, 0.2333], ["N", 0.0, 0.8333, 0.2333], ["N", 1.0, 0.3333, 0.2333], ["H", 0.3333, 1.0, 0.2548], ["H", 0.1667, 0.1667, 0.2548], ["H", 0.3333, 0.5, 0.2548], ["H", 0.5, 0.8333, 0.2548], ["H", 0.6667, 0.6667, 0.2548], ["H", 0.6667, 0.1667, 0.2548], ["H", 0.8333, 0.5, 0.2548], ["H", 0.0, 0.8333, 0.2548], ["H", 1.0, 0.3333, 0.2548], ["O", 0.9356, 0.5093, 0.7858], ["Nb", 0.1043, 0.6877, 0.7925], ["Nb", 0.4902, 0.1718, 0.9427], ["Nb", 0.0267, 0.8558, 0.9425], ["La", 0.8161, 0.9633, 0.6645], ["La", 0.5674, 0.1406, 0.8034], ["O", 0.5298, 0.3052, 0.7229], ["La", 0.8271, 0.3172, 0.6603], ["O", 0.1575, 0.8276, 0.9615], ["O", 0.5712, 0.665, 0.8014], ["O", 0.8016, 0.7224, 0.8392], ["La", 0.1739, 0.6664, 0.6683], ["Nb", 0.4659, 0.6617, 0.9372], ["O", 0.4806, 0.3034, 0.9157], ["O", 0.3488, 0.5082, 0.9047], ["O", 0.8284, 0.1428, 0.6325], ["O", 0.6469, 0.9349, 0.81], ["O", 0.0322, 0.3761, 0.8506], ["O", 0.0093, 0.5126, 0.6337], ["O", 0.1362, 0.3342, 0.9598], ["La", 0.75, 0.4334, 0.7462], ["O", 0.0835, 0.7688, 0.7583], ["O", 0.6368, 0.3925, 0.7911], ["O", 0.6857, 0.3895, 0.6321], ["O", 0.6798, 0.2731, 0.848], ["O", 0.036, 0.7192, 0.8249], ["O", 0.2941, 0.8954, 0.6968], ["O", 0.3706, 0.4173, 0.7528], ["O", 0.7405, 0.6223, 0.7386], ["O", 0.3312, 0.1784, 0.634], ["La", 0.5469, 0.6713, 0.7273], ["O", 0.0474, 0.4474, 0.69], ["O", 0.3333, 0.1529, 0.9627], ["La", 0.7162, 0.5321, 0.9307], ["O", 0.8514, 0.6933, 0.9635], ["O", 0.0062, 0.0016, 0.634], ["La", 0.2822, 0.8594, 0.8868], ["O", 0.398, 0.1945, 0.8208], ["O", 0.8985, 0.9986, 0.8354], ["O", 0.7491, 0.8853, 0.7271], ["O", 0.1925, 0.8366, 0.6341], ["O", 0.8163, 0.2687, 0.9118], ["O", 0.443, 0.9665, 0.8529], ["La", 0.173, 0.9967, 0.6659], ["O", 0.2452, 0.6619, 0.8644], ["Nb", 0.496, 0.6591, 0.655], ["Nb", 0.169, 0.4749, 0.8781], ["O", 0.0851, 0.5203, 0.9082], ["O", 0.8512, 0.1758, 0.9597], ["Nb", 0.8223, 0.632, 0.6673], ["O", 0.5033, 0.5119, 0.6322], ["O", 0.5814, 0.75, 0.8563], ["O", 0.275, 0.1014, 0.7578], ["O", 0.3301, 0.6426, 0.9621], ["O", 0.9896, 0.7442, 0.6856], ["O", 0.4191, 0.5323, 0.685], ["La", 0.4644, 0.1981, 0.8676], ["O", 0.8182, 0.0071, 0.8917], ["O", 0.8142, 0.2096, 0.8046], ["La", 0.0519, 0.2587, 0.7077], ["O", 0.8101, 0.1423, 0.6935], ["Nb", 0.9762, 0.3457, 0.9338], ["La", 0.5016, 0.3321, 0.6655], ["O", 0.0045, 0.0146, 0.6952], ["La", 0.9289, 0.8426, 0.7331], ["La", 0.6822, 0.0096, 0.9266], ["Nb", 0.7448, 0.8237, 0.8148], ["La", 0.3306, 0.9103, 0.7468], ["La", 0.0477, 0.3449, 0.7948], ["O", 0.8579, 0.6901, 0.6301], ["O", 0.977, 0.2215, 0.7522], ["La", 0.9439, 0.9033, 0.8754], ["O", 0.1876, 0.0005, 0.8599], ["O", 0.9923, 0.986, 0.9618], ["La", 0.5551, 0.0161, 0.6995], ["O", 0.9279, 0.7339, 0.9111], ["O", 0.5684, 0.463, 0.8573], ["O", 0.2982, 0.8727, 0.7964], ["O", 0.0798, 0.2909, 0.9035], ["O", 0.4829, 0.068, 0.91], ["O", 0.1881, 0.2501, 0.8054], ["O", 0.5891, 0.1143, 0.754], ["La", 0.7959, 0.5047, 0.8277], ["O", 0.499, 0.5099, 0.959], ["O", 0.1401, 0.9987, 0.9165], ["Nb", 0.508, 0.5796, 0.8731], ["La", 0.2386, 0.2573, 0.9286], ["O", 0.7003, 0.6936, 0.6776], ["La", 0.8175, 0.1511, 0.8545], ["Nb", 0.3554, 0.2607, 0.7348], ["O", 0.3427, 0.654, 0.634], ["La", 0.4262, 0.4123, 0.8052], ["O", 0.6128, 0.643, 0.9085], ["O", 0.6462, 0.8061, 0.6302], ["O", 0.9667, 0.4693, 0.9603], ["O", 0.4651, 0.7942, 0.9136], ["O", 0.5153, 0.0338, 0.9633], ["O", 0.271, 0.2292, 0.6995], ["La", 0.7481, 0.0314, 0.7615], ["O", 0.8572, 0.8795, 0.7827], ["O", 0.7568, 0.4629, 0.6871], ["O", 0.2109, 0.5952, 0.7963], ["O", 0.5662, 0.1656, 0.6692], ["La", 0.1628, 0.036, 0.8123], ["O", 0.5373, 0.8132, 0.6802], ["O", 0.626, 0.8094, 0.959], ["La", 0.4135, 0.762, 0.8238], ["O", 0.4744, 0.8191, 0.7439], ["O", 0.6479, 0.3247, 0.961], ["O", 0.3347, 0.4892, 0.8509]]}, "definitions": "The barrier for holes is the channel's valence edge less the insulator's, and that for electrons is the insulator's conduction edge less the channel's. By our own rule, the glass's valence edge passes over one filled level for every 20 anions, which in oxides usually puts it 0.2 to 0.7 eV under the highest, and with nitrogen can put it further. Its conduction edge passes over up to as many empty levels that are spread over fewer than ten atoms.", "run_times": ["r²SCAN and HSE06 on the channel's crystal (4 atoms): 11 s on 16 vCPUs (Intel Xeon).", "melt, quench and vibrations of the glass with PET-MAD, 6 runs (95 atoms): 1,487 to 1,831 s each on 4 vCPUs (AMD EPYC, Intel Xeon).", "r²SCAN relaxation of the glass in the DFT code, 6 runs (95 atoms): 283 to 873 s each on 16 vCPUs (AMD EPYC, Intel Xeon).", "levels of the glass in the DFT code, once with HSE06 and twice with dielectric-dependent PBE0, 6 runs (95 atoms): 254 to 528 s each on 16 vCPUs (AMD EPYC, Intel Xeon).", "melt and quench of the insulator on the channel with PET-MAD, 10 runs (278 atoms): 680 to 1,361 s each on 16 vCPUs (AMD EPYC, Intel Xeon).", "r²SCAN relaxation of the stack in the DFT code, 10 runs (368 atoms): 489 to 1,665 s each on 16 vCPUs (Intel Xeon)."]}